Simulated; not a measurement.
{"formula": "Cd3Zn2TeSe4", "space_group": "Imm2", "property": "effective masses", "method": {"name": "r²SCAN+rVV10 without spin–orbit coupling or phonons, as the bare bands' conductivity masses, averaged over each edge's carriers at 300 K", "program": "The DFT code and BoltzTraP2 26.3.1", "known_error": "In our tests against HSE06 with spin–orbit coupling, r²SCAN's mean masses were 8% off for the electrons of 12 semiconductors and 13% off for the holes of nine, which were mostly too light."}, "notes": ["A carrier's mass is the harmonic mean over directions.", "The distance to the next band is the least at one k-point, among the states within 0.1 eV of the edge.", "Spin–orbit coupling on its heavy atoms can change the masses markedly.", "Coordinates of k are in the reciprocal axes of the conventional cell.", "The remaining notes are on the crystal's structure and ground state.", "Without spin–orbit coupling, a narrow gap in r²SCAN+rVV10 of a compound of Sb, Te, Hg or Tl can be too wide as well as too narrow."], "caution": "Some of these results are doubtful; see the notes after them.", "values": {"electron_mass_mₑ": 0.11, "electron_masses_by_direction_mₑ": {"along a": 0.11, "along b": 0.11, "along c": 0.11}, "electron_density_of_states_mass_mₑ": 0.1, "effective_density_of_conduction_states_at_300_K_per_cm3": 8.3e+17, "conduction_bottom_at": "Γ", "distance_to_the_next_conduction_band_eV": 1.77, "hole_mass_mₑ": 0.49, "hole_masses_by_direction_mₑ": {"along a": 0.19, "along c": 1.5, "along b": 46}, "hole_density_of_states_mass_mₑ": 1.4, "effective_density_of_valence_states_at_300_K_per_cm3": 4.2e+19, "valence_top_at": "zone-boundary point k = (0, 1, 0)", "distance_to_the_next_valence_band_eV": 0.4}, "structure": {"cell": {"a": 4.215, "b": 21.477, "c": 5.929}, "sites": [["Cd", "2a", 0, 0, 0], ["Cd", "4d", 0, 0.3863, 0.0332], ["Zn", "4d", 0, 0.2042, 0.0311], ["Te", "2b", 0, 0.5, 0.804], ["Se", "4d", 0, 0.1101, 0.8001], ["Se", "4d", 0, 0.2904, 0.7558]], "relaxed_in": "r²SCAN+rVV10", "starting_structure": "a calculated one, made by putting other elements into a structure from the Materials Project or the Crystallography Open Database and relaxing it with the learned potential PET-OMat"}, "ground_state": {"method": "r²SCAN+rVV10", "program": "dft", "energy_above_hull_meV_per_atom": 29, "magnetic_order": "none"}, "notes_on_the_results": {"notes": ["With spin–orbit coupling the valence top is at Γ, so the holes' masses may differ from these."]}, "run_times": {"this_property": ["r²SCAN+rVV10 single point with band energies, 6 runs (10 atoms, 80 k-points): from 13 s (bands at 79 k-points) to 33 s (bands at 320 k-points) on 16 vCPUs (AMD EPYC), summing to 2.0 min.", "BoltzTraP2, band interpolation and Boltzmann transport (10 atoms, 4 bands, 454 irreducible k-points): 24 s on 4 vCPUs (AMD EPYC).", "Together these used 34 vCPU-minutes."]}}